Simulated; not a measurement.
{"material": "amorphous Hf₀.₅In₀.₅O₁.₅N₀.₁₇ on GaN", "family": "amorphous insulators on GaN and silicon carbide", "design": {"channel": "GaN", "host": "Hf", "guest": "In", "share": 0.5, "nitrogen": 0.1}, "what": "one periodic stack of amorphous Hf₀.₅In₀.₅O₁.₅N₀.₁₇ and GaN(0001), with two interfaces", "formula": "Ga120Hf22In22H18N128O74", "method": "Quenched from the melt with the learned potential PET-MAD, and partly relaxed in r²SCAN with the channel's inner planes held. The barriers use this stack's line-up, HSE06 edges for the channel, and dielectric-dependent PBE0 edges for the vibrating glass. The channel is two mirrored halves, whose backs are capped with hydrogen and face each other across a gap.", "check_against_measurements": {"summary": "Barriers for holes were compared with 18 photoemission values from three groups, mostly of simple oxides on GaN. A change of insulator within one group's values was 0.63 eV off, against 1.03 eV for predicting no change, but among the metal oxides alone it was hardly better than predicting no change. Barriers for electrons failed the same check (1.6 eV off, no better than no change), and oxynitrides, the interface's own dipole and the other properties are unchecked.", "properties": {"barrier for holes": {"bar": "missed, with an error in a change of 0.63 eV, where 0.5 was allowed and predicting no change gives 1.03", "least_change_taken_as_resolved": "0.65 eV"}}, "failed": {"barrier for electrons": "an error in a change of 1.63 eV, against a bar of 0.50 and 1.60 for predicting no change"}}, "known_limit": "Against 12 measured cases on GaN and SiC, ten of this method's conduction edges were within about 0.8 eV, as often high as low. MgO's was about 3 eV too low, and that of an oxide of Al and Ti 1.5 eV too high. So a change in the barrier for electrons between insulators was no better than predicting none.", "caveats": ["By our own rule, a cell is partly crystallised if its cations' strongest Bragg peak is over half a perfect crystal's. Glassy ones have 0.15 to 0.4 of it, and some lie between.", "The hybrid's gaps of these glasses can miss those of real films by about 2 eV either way. Silica's is 9.9 eV against a measured 8.9 (Afanas'ev and Stesmans, 2000), and MgO's barriers on GaN are 2.3 eV for holes and 0.1 for electrons, against a measured 1.2 and 2.8 (Supardan and colleagues, 2019)."], "against_photoemission": "This very pair wasn't compared. In the check's HfO₂ on GaN, the barrier for holes is 0.31 eV above the median of 2 series of measurements (whose values span 1.3 eV). Nitrogen moves the valence edge, and this design may miss by another amount.", "quench_ps": 13.8, "partly_crystallised": false, "strongest_bragg_peak_of_the_cations": 0.441, "barriers_ev": {"electrons": -0.392, "holes": 0.843}, "r2scan_gap_at_one_k_point_ev": 1.598, "largest_force_left_ev_angstrom": 0.019, "structure_from_learned_potential": {"lattice_angstrom": [[9.567, 5.524, 0.0], [-9.567, 5.524, 0.0], [0.0, 0.0, 47.342]], "sites_fractional": [["Ga", 0.0071, 0.5036, 0.5922], ["Ga", 0.1721, 0.8379, 0.5935], ["Ga", 0.0019, 0.0055, 0.5942], ["Ga", 0.1704, 0.3352, 0.592], ["Ga", 0.3401, 0.6744, 0.5904], ["Ga", 0.3367, 0.1688, 0.5918], ["Ga", 0.5003, 0.5026, 0.5911], ["Ga", 0.6734, 0.8359, 0.5935], ["Ga", 0.5076, 0.0048, 0.5918], ["Ga", 0.6691, 0.3378, 0.5915], ["Ga", 0.8374, 0.6725, 0.5928], ["Ga", 0.8382, 0.1718, 0.5936], ["N", 0.1707, 0.6724, 0.5785], ["N", 0.3383, 0.0024, 0.5792], ["N", 0.1686, 0.1667, 0.5791], ["N", 0.3352, 0.5033, 0.5782], ["N", 0.51, 0.8396, 0.5785], ["N", 0.5018, 0.3358, 0.5783], ["N", 0.67, 0.669, 0.5791], ["N", 0.8363, 0.0046, 0.5796], ["N", 0.6735, 0.1732, 0.5791], ["N", 0.8391, 0.506, 0.5795], ["N", 0.0038, 0.8391, 0.5803], ["N", 0.0033, 0.3358, 0.5788], ["Ga", 0.1669, 0.6676, 0.5377], ["Ga", 0.3337, 0.9999, 0.538], ["Ga", 0.1664, 0.1661, 0.538], ["Ga", 0.3332, 0.5, 0.5374], ["Ga", 0.502, 0.8344, 0.5376], ["Ga", 0.5, 0.3333, 0.5374], ["Ga", 0.6673, 0.6674, 0.5378], ["Ga", 0.8337, 0.0007, 0.5384], ["Ga", 0.6681, 0.1675, 0.5379], ["Ga", 0.8344, 0.5012, 0.538], ["Ga", 0.0008, 0.8346, 0.5385], ["Ga", 0.0001, 0.3333, 0.5379], ["N", 0.0, 0.5, 0.5243], ["N", 0.1667, 0.8333, 0.5243], ["N", 0.0, 0.0, 0.5243], ["N", 0.1667, 0.3333, 0.5243], ["N", 0.3333, 0.6667, 0.5243], ["N", 0.3333, 0.1667, 0.5243], ["N", 0.5, 0.5, 0.5243], ["N", 0.6667, 0.8333, 0.5243], ["N", 0.5, 0.0, 0.5243], ["N", 0.6667, 0.3333, 0.5243], ["N", 0.8333, 0.6667, 0.5243], ["N", 0.8333, 0.1667, 0.5243], ["Ga", 0.0, 0.5, 0.4829], ["Ga", 0.1667, 0.8333, 0.4829], ["Ga", 0.0, 0.0, 0.4829], ["Ga", 0.1667, 0.3333, 0.4829], ["Ga", 0.3333, 0.6667, 0.4829], ["Ga", 0.3333, 0.1667, 0.4829], ["Ga", 0.5, 0.5, 0.4829], ["Ga", 0.6667, 0.8333, 0.4829], ["Ga", 0.5, 0.0, 0.4829], ["Ga", 0.6667, 0.3333, 0.4829], ["Ga", 0.8333, 0.6667, 0.4829], ["Ga", 0.8333, 0.1667, 0.4829], ["N", 0.1667, 0.6667, 0.4694], ["N", 0.3333, 1.0, 0.4694], ["N", 0.1667, 0.1667, 0.4694], ["N", 0.3333, 0.5, 0.4694], ["N", 0.5, 0.8333, 0.4694], ["N", 0.5, 0.3333, 0.4694], ["N", 0.6667, 0.6667, 0.4694], ["N", 0.8333, 1.0, 0.4694], ["N", 0.6667, 0.1667, 0.4694], ["N", 0.8333, 0.5, 0.4694], ["N", 0.0, 0.8333, 0.4694], ["N", 1.0, 0.3333, 0.4694], ["Ga", 0.1667, 0.6667, 0.4281], ["Ga", 0.3333, 1.0, 0.4281], ["Ga", 0.1667, 0.1667, 0.4281], ["Ga", 0.3333, 0.5, 0.4281], ["Ga", 0.5, 0.8333, 0.4281], ["Ga", 0.5, 0.3333, 0.4281], ["Ga", 0.6667, 0.6667, 0.4281], ["Ga", 0.8333, 1.0, 0.4281], ["Ga", 0.6667, 0.1667, 0.4281], ["Ga", 0.8333, 0.5, 0.4281], ["Ga", 0.0, 0.8333, 0.4281], ["Ga", 1.0, 0.3333, 0.4281], ["N", 0.0, 0.5, 0.4146], ["N", 0.1667, 0.8333, 0.4146], ["N", 0.0, 0.0, 0.4146], ["N", 0.1667, 0.3333, 0.4146], ["N", 0.3333, 0.6667, 0.4146], ["N", 0.3333, 0.1667, 0.4146], ["N", 0.5, 0.5, 0.4146], ["N", 0.6667, 0.8333, 0.4146], ["N", 0.5, 0.0, 0.4146], ["N", 0.6667, 0.3333, 0.4146], ["N", 0.8333, 0.6667, 0.4146], ["N", 0.8333, 0.1667, 0.4146], ["Ga", 0.0, 0.5, 0.3732], ["Ga", 0.1667, 0.8333, 0.3732], ["Ga", 0.0, 0.0, 0.3732], ["Ga", 0.1667, 0.3333, 0.3732], ["Ga", 0.3333, 0.6667, 0.3732], ["Ga", 0.3333, 0.1667, 0.3732], ["Ga", 0.5, 0.5, 0.3732], ["Ga", 0.6667, 0.8333, 0.3732], ["Ga", 0.5, 0.0, 0.3732], ["Ga", 0.6667, 0.3333, 0.3732], ["Ga", 0.8333, 0.6667, 0.3732], ["Ga", 0.8333, 0.1667, 0.3732], ["N", 0.1667, 0.6667, 0.3597], ["N", 0.3333, 1.0, 0.3597], ["N", 0.1667, 0.1667, 0.3597], ["N", 0.3333, 0.5, 0.3597], ["N", 0.5, 0.8333, 0.3597], ["N", 0.5, 0.3333, 0.3597], ["N", 0.6667, 0.6667, 0.3597], ["N", 0.8333, 1.0, 0.3597], ["N", 0.6667, 0.1667, 0.3597], ["N", 0.8333, 0.5, 0.3597], ["N", 0.0, 0.8333, 0.3597], ["N", 1.0, 0.3333, 0.3597], ["H", 0.3333, 1.0, 0.3382], ["H", 0.1667, 0.1667, 0.3382], ["H", 0.3333, 0.5, 0.3382], ["H", 0.5, 0.8333, 0.3382], ["H", 0.6667, 0.6667, 0.3382], ["H", 0.6667, 0.1667, 0.3382], ["H", 0.8333, 0.5, 0.3382], ["H", 0.0, 0.8333, 0.3382], ["H", 1.0, 0.3333, 0.3382], ["Ga", 0.9917, 0.4977, 0.9992], ["Ga", 0.1635, 0.8283, 0.0014], ["Ga", 0.9978, 0.9909, 0.998], ["Ga", 0.1628, 0.3301, 0.9996], ["Ga", 0.3288, 0.6614, 0.0005], ["Ga", 0.3305, 0.164, 0.0013], ["Ga", 0.4937, 0.494, 0.0001], ["Ga", 0.6598, 0.8258, 0.0012], ["Ga", 0.4934, 0.9968, 0.0002], ["Ga", 0.6602, 0.327, 0.997], ["Ga", 0.8273, 0.6624, 0.0012], ["Ga", 0.8294, 0.1626, 0.999], ["N", 0.1617, 0.6601, 0.0137], ["N", 0.3282, 0.9969, 0.0145], ["N", 0.1606, 0.1617, 0.0129], ["N", 0.3269, 0.495, 0.0139], ["N", 0.4952, 0.8312, 0.0137], ["N", 0.4974, 0.33, 0.0135], ["N", 0.66, 0.661, 0.0144], ["N", 0.8313, 0.9949, 0.0122], ["N", 0.6628, 0.1624, 0.0125], ["N", 0.8244, 0.493, 0.0135], ["N", 0.9969, 0.829, 0.014], ["N", 0.9956, 0.3306, 0.0126], ["Ga", 0.1658, 0.6653, 0.0548], ["Ga", 0.3329, 0.9997, 0.0553], ["Ga", 0.1656, 0.1659, 0.0544], ["Ga", 0.3326, 0.4992, 0.0548], ["Ga", 0.4995, 0.8334, 0.0549], ["Ga", 0.5008, 0.3334, 0.0545], ["Ga", 0.6658, 0.6657, 0.0551], ["Ga", 0.8337, 0.9997, 0.0541], ["Ga", 0.6665, 0.1669, 0.0541], ["Ga", 0.8319, 0.4984, 0.0544], ["Ga", 0.9997, 0.8333, 0.0549], ["Ga", 0.9996, 0.3333, 0.0542], ["N", 0.0, 0.5, 0.0684], ["N", 0.1667, 0.8333, 0.0684], ["N", 0.0, 0.0, 0.0684], ["N", 0.1667, 0.3333, 0.0684], ["N", 0.3333, 0.6667, 0.0684], ["N", 0.3333, 0.1667, 0.0684], ["N", 0.5, 0.5, 0.0684], ["N", 0.6667, 0.8333, 0.0684], ["N", 0.5, 0.0, 0.0684], ["N", 0.6667, 0.3333, 0.0684], ["N", 0.8333, 0.6667, 0.0684], ["N", 0.8333, 0.1667, 0.0684], ["Ga", 0.0, 0.5, 0.1097], ["Ga", 0.1667, 0.8333, 0.1097], ["Ga", 0.0, 0.0, 0.1097], ["Ga", 0.1667, 0.3333, 0.1097], ["Ga", 0.3333, 0.6667, 0.1097], ["Ga", 0.3333, 0.1667, 0.1097], ["Ga", 0.5, 0.5, 0.1097], ["Ga", 0.6667, 0.8333, 0.1097], ["Ga", 0.5, 0.0, 0.1097], ["Ga", 0.6667, 0.3333, 0.1097], ["Ga", 0.8333, 0.6667, 0.1097], ["Ga", 0.8333, 0.1667, 0.1097], ["N", 0.1667, 0.6667, 0.1232], ["N", 0.3333, 1.0, 0.1232], ["N", 0.1667, 0.1667, 0.1232], ["N", 0.3333, 0.5, 0.1232], ["N", 0.5, 0.8333, 0.1232], ["N", 0.5, 0.3333, 0.1232], ["N", 0.6667, 0.6667, 0.1232], ["N", 0.8333, 1.0, 0.1232], ["N", 0.6667, 0.1667, 0.1232], ["N", 0.8333, 0.5, 0.1232], ["N", 0.0, 0.8333, 0.1232], ["N", 1.0, 0.3333, 0.1232], ["Ga", 0.1667, 0.6667, 0.1646], ["Ga", 0.3333, 1.0, 0.1646], ["Ga", 0.1667, 0.1667, 0.1646], ["Ga", 0.3333, 0.5, 0.1646], ["Ga", 0.5, 0.8333, 0.1646], ["Ga", 0.5, 0.3333, 0.1646], ["Ga", 0.6667, 0.6667, 0.1646], ["Ga", 0.8333, 1.0, 0.1646], ["Ga", 0.6667, 0.1667, 0.1646], ["Ga", 0.8333, 0.5, 0.1646], ["Ga", 0.0, 0.8333, 0.1646], ["Ga", 1.0, 0.3333, 0.1646], ["N", 0.0, 0.5, 0.1781], ["N", 0.1667, 0.8333, 0.1781], ["N", 0.0, 0.0, 0.1781], ["N", 0.1667, 0.3333, 0.1781], ["N", 0.3333, 0.6667, 0.1781], ["N", 0.3333, 0.1667, 0.1781], ["N", 0.5, 0.5, 0.1781], ["N", 0.6667, 0.8333, 0.1781], ["N", 0.5, 0.0, 0.1781], ["N", 0.6667, 0.3333, 0.1781], ["N", 0.8333, 0.6667, 0.1781], ["N", 0.8333, 0.1667, 0.1781], ["Ga", 0.0, 0.5, 0.2194], ["Ga", 0.1667, 0.8333, 0.2194], ["Ga", 0.0, 0.0, 0.2194], ["Ga", 0.1667, 0.3333, 0.2194], ["Ga", 0.3333, 0.6667, 0.2194], ["Ga", 0.3333, 0.1667, 0.2194], ["Ga", 0.5, 0.5, 0.2194], ["Ga", 0.6667, 0.8333, 0.2194], ["Ga", 0.5, 0.0, 0.2194], ["Ga", 0.6667, 0.3333, 0.2194], ["Ga", 0.8333, 0.6667, 0.2194], ["Ga", 0.8333, 0.1667, 0.2194], ["N", 0.1667, 0.6667, 0.233], ["N", 0.3333, 1.0, 0.233], ["N", 0.1667, 0.1667, 0.233], ["N", 0.3333, 0.5, 0.233], ["N", 0.5, 0.8333, 0.233], ["N", 0.5, 0.3333, 0.233], ["N", 0.6667, 0.6667, 0.233], ["N", 0.8333, 1.0, 0.233], ["N", 0.6667, 0.1667, 0.233], ["N", 0.8333, 0.5, 0.233], ["N", 0.0, 0.8333, 0.233], ["N", 1.0, 0.3333, 0.233], ["H", 0.3333, 1.0, 0.2545], ["H", 0.1667, 0.1667, 0.2545], ["H", 0.3333, 0.5, 0.2545], ["H", 0.5, 0.8333, 0.2545], ["H", 0.6667, 0.6667, 0.2545], ["H", 0.6667, 0.1667, 0.2545], ["H", 0.8333, 0.5, 0.2545], ["H", 0.0, 0.8333, 0.2545], ["H", 1.0, 0.3333, 0.2545], ["N", 0.172, 0.8019, 0.904], ["In", 0.7421, 0.7105, 0.8866], ["In", 0.5287, 0.8525, 0.6534], ["O", 0.4858, 0.8187, 0.7316], ["Hf", 0.7818, 0.5157, 0.8215], ["O", 0.4093, 0.7327, 0.9109], ["O", 0.0231, 0.0353, 0.808], ["O", 0.5994, 0.6544, 0.744], ["O", 0.4989, 0.3786, 0.6815], ["O", 0.0297, 0.5121, 0.6309], ["O", 0.3904, 0.5555, 0.8023], ["O", 0.1836, 0.8169, 0.7286], ["O", 0.327, 0.1653, 0.9618], ["Hf", 0.1943, 0.5162, 0.8086], ["Hf", 0.9853, 0.8511, 0.827], ["In", 0.7782, 0.3702, 0.7593], ["Hf", 0.0096, 0.1904, 0.6589], ["O", 0.1469, 0.5377, 0.8467], ["In", 0.4228, 0.6661, 0.7642], ["In", 0.2194, 0.5277, 0.6519], ["N", 0.8684, 0.6369, 0.9057], ["In", 0.005, 0.7974, 0.9366], ["O", 0.843, 0.8593, 0.8537], ["O", 0.4716, 0.4998, 0.9622], ["O", 0.0924, 0.3278, 0.794], ["O", 0.8441, 0.0039, 0.7614], ["O", 0.9672, 0.4899, 0.9605], ["Hf", 0.3197, 0.8184, 0.937], ["O", 0.4198, 0.9581, 0.8578], ["O", 0.3781, 0.8765, 0.6783], ["Hf", 0.5859, 0.165, 0.8501], ["Hf", 0.1602, 0.1581, 0.9384], ["Hf", 0.5841, 0.7269, 0.7061], ["O", 0.8539, 0.1881, 0.6333], ["O", 0.3393, 0.1664, 0.631], ["O", 0.8363, 0.1583, 0.9595], ["O", 0.602, 0.8196, 0.7893], ["O", 0.2968, 0.0896, 0.692], ["O", 0.083, 0.829, 0.7931], ["Hf", 0.4562, 0.2121, 0.7902], ["In", 0.0248, 0.6072, 0.8822], ["Hf", 0.8499, 0.8606, 0.6626], ["N", 0.6391, 0.3084, 0.9567], ["O", 0.8279, 0.6688, 0.9629], ["O", 0.5631, 0.1097, 0.8051], ["In", 0.8206, 0.0858, 0.7195], ["In", 0.6561, 0.0208, 0.7808], ["Hf", 0.1178, 0.9586, 0.7114], ["O", 0.4184, 0.2057, 0.8353], ["O", 0.8285, 0.4932, 0.6733], ["O", 0.458, 0.9952, 0.9614], ["O", 0.9044, 0.2569, 0.6877], ["O", 0.0154, 0.2482, 0.7387], ["N", 0.0074, 0.4227, 0.899], ["O", 0.5854, 0.1663, 0.6842], ["O", 0.2216, 0.6637, 0.7804], ["In", 0.8431, 0.5949, 0.7115], ["In", 0.5888, 0.6805, 0.8235], ["O", 0.345, 0.6752, 0.9613], ["O", 0.018, 0.158, 0.9106], ["Hf", 0.0792, 0.4156, 0.715], ["O", 0.9841, 0.7914, 0.6837], ["O", 0.9186, 0.7481, 0.7426], ["O", 0.6744, 0.4069, 0.7263], ["O", 0.5183, 0.7481, 0.8547], ["In", 0.7809, 0.7923, 0.766], ["O", 0.3014, 0.3545, 0.86], ["Hf", 0.3017, 0.7462, 0.7096], ["In", 0.7624, 0.2767, 0.6595], ["In", 0.9915, 0.3399, 0.9385], ["Hf", 0.0663, 0.1554, 0.7726], ["O", 0.8342, 0.6817, 0.6331], ["O", 0.3609, 0.6939, 0.6285], ["O", 0.5463, 0.5573, 0.9051], ["N", 0.7199, 0.9171, 0.6887], ["O", 0.5383, 0.2396, 0.8888], ["O", 0.979, 0.0144, 0.6336], ["In", 0.3587, 0.0182, 0.6536], ["In", 0.3322, 0.3222, 0.6547], ["O", 0.6478, 0.8132, 0.9617], ["In", 0.8197, 0.981, 0.9404], ["O", 0.9507, 0.6625, 0.8437], ["O", 0.419, 0.6589, 0.682], ["O", 0.273, 0.2214, 0.7924], ["O", 0.5037, 0.493, 0.6301], ["Hf", 0.0661, 0.6969, 0.7654], ["N", 0.1708, 0.3309, 0.6318], ["O", 0.1669, 0.8132, 0.9626], ["O", 0.1218, 0.0618, 0.7439], ["O", 0.2829, 0.126, 0.9096], ["O", 0.6882, 0.8331, 0.6329], ["O", 0.9652, 0.5073, 0.7333], ["O", 0.1749, 0.8464, 0.6327], ["O", 0.1349, 0.595, 0.6849], ["Hf", 0.2062, 0.1795, 0.8336], ["O", 0.1524, 0.3146, 0.9597], ["O", 0.446, 0.9904, 0.9108], ["O", 0.694, 0.0734, 0.8638], ["O", 0.6322, 0.391, 0.7893], ["O", 0.1544, 0.9903, 0.8517], ["O", 0.5238, 0.0153, 0.6306], ["O", 0.4441, 0.1625, 0.7498], ["Hf", 0.5343, 0.8814, 0.8817], ["O", 0.6388, 0.5457, 0.8479], ["In", 0.7855, 0.4911, 0.9391], ["Hf", 0.2848, 0.9801, 0.8827], ["Hf", 0.5032, 0.6536, 0.9384], ["In", 0.4916, 0.3926, 0.8759], ["O", 0.7846, 0.7089, 0.8047], ["Hf", 0.4741, 0.16, 0.9358], ["In", 0.8721, 0.0471, 0.8739], ["O", 0.7065, 0.6628, 0.6841], ["O", 0.7478, 0.3508, 0.8417], ["O", 0.2598, 0.5582, 0.7319], ["O", 0.1728, 0.3506, 0.6846], ["O", 0.723, 0.1654, 0.7488], ["O", 0.0008, 0.0361, 0.6871], ["Hf", 0.6615, 0.5075, 0.6536], ["Hf", 0.5013, 0.2372, 0.7104], ["N", 0.7171, 0.8884, 0.9026], ["In", 0.131, 0.3778, 0.8748], ["In", 0.0232, 0.6675, 0.6544], ["O", 0.9126, 0.5271, 0.788], ["N", 0.0045, 0.9803, 0.9564], ["O", 0.6728, 0.3558, 0.6304], ["O", 0.04, 0.1922, 0.8511]]}, "structure_after_r2scan": {"lattice_angstrom": [[9.567, 5.524, 0.0], [-9.567, 5.524, 0.0], [0.0, 0.0, 47.342]], "sites_fractional": [["Ga", 0.0084, 0.5035, 0.5924], ["Ga", 0.1726, 0.8377, 0.5934], ["Ga", 0.003, 0.0059, 0.594], ["Ga", 0.1715, 0.3354, 0.5924], ["Ga", 0.3417, 0.6753, 0.5908], ["Ga", 0.3374, 0.1689, 0.592], ["Ga", 0.5019, 0.503, 0.5913], ["Ga", 0.6747, 0.8361, 0.5936], ["Ga", 0.509, 0.0055, 0.592], ["Ga", 0.6703, 0.338, 0.5918], ["Ga", 0.8384, 0.6727, 0.5929], ["Ga", 0.8396, 0.1721, 0.5937], ["N", 0.172, 0.6725, 0.5786], ["N", 0.3393, 0.0028, 0.5793], ["N", 0.1698, 0.1673, 0.5791], ["N", 0.3366, 0.5039, 0.5785], ["N", 0.5113, 0.8404, 0.5787], ["N", 0.503, 0.3359, 0.5785], ["N", 0.6712, 0.6692, 0.5791], ["N", 0.8373, 0.005, 0.5796], ["N", 0.6748, 0.1737, 0.5793], ["N", 0.8403, 0.5062, 0.5797], ["N", 0.0047, 0.8395, 0.5802], ["N", 0.0046, 0.3359, 0.5789], ["Ga", 0.1671, 0.6675, 0.5377], ["Ga", 0.3339, 0.0, 0.538], ["Ga", 0.1666, 0.1664, 0.538], ["Ga", 0.3333, 0.5001, 0.5376], ["Ga", 0.5021, 0.8346, 0.5377], ["Ga", 0.5002, 0.3334, 0.5375], ["Ga", 0.6674, 0.6674, 0.5379], ["Ga", 0.8338, 0.0008, 0.5383], ["Ga", 0.6683, 0.1676, 0.538], ["Ga", 0.8346, 0.5012, 0.5381], ["Ga", 0.0008, 0.8346, 0.5384], ["Ga", 0.0003, 0.3334, 0.5379], ["N", 0.0, 0.5, 0.5243], ["N", 0.1667, 0.8333, 0.5243], ["N", 0.0, 0.0, 0.5243], ["N", 0.1667, 0.3333, 0.5243], ["N", 0.3333, 0.6667, 0.5243], ["N", 0.3333, 0.1667, 0.5243], ["N", 0.5, 0.5, 0.5243], ["N", 0.6667, 0.8333, 0.5243], ["N", 0.5, 0.0, 0.5243], ["N", 0.6667, 0.3333, 0.5243], ["N", 0.8333, 0.6667, 0.5243], ["N", 0.8333, 0.1667, 0.5243], ["Ga", 0.0, 0.5, 0.4829], ["Ga", 0.1667, 0.8333, 0.4829], ["Ga", 0.0, 0.0, 0.4829], ["Ga", 0.1667, 0.3333, 0.4829], ["Ga", 0.3333, 0.6667, 0.4829], ["Ga", 0.3333, 0.1667, 0.4829], ["Ga", 0.5, 0.5, 0.4829], ["Ga", 0.6667, 0.8333, 0.4829], ["Ga", 0.5, 0.0, 0.4829], ["Ga", 0.6667, 0.3333, 0.4829], ["Ga", 0.8333, 0.6667, 0.4829], ["Ga", 0.8333, 0.1667, 0.4829], ["N", 0.1667, 0.6667, 0.4694], ["N", 0.3333, 1.0, 0.4694], ["N", 0.1667, 0.1667, 0.4694], ["N", 0.3333, 0.5, 0.4694], ["N", 0.5, 0.8333, 0.4694], ["N", 0.5, 0.3333, 0.4694], ["N", 0.6667, 0.6667, 0.4694], ["N", 0.8333, 1.0, 0.4694], ["N", 0.6667, 0.1667, 0.4694], ["N", 0.8333, 0.5, 0.4694], ["N", 0.0, 0.8333, 0.4694], ["N", 1.0, 0.3333, 0.4694], ["Ga", 0.1667, 0.6667, 0.4281], ["Ga", 0.3333, 1.0, 0.4281], ["Ga", 0.1667, 0.1667, 0.4281], ["Ga", 0.3333, 0.5, 0.4281], ["Ga", 0.5, 0.8333, 0.4281], ["Ga", 0.5, 0.3333, 0.4281], ["Ga", 0.6667, 0.6667, 0.4281], ["Ga", 0.8333, 1.0, 0.4281], ["Ga", 0.6667, 0.1667, 0.4281], ["Ga", 0.8333, 0.5, 0.4281], ["Ga", 0.0, 0.8333, 0.4281], ["Ga", 1.0, 0.3333, 0.4281], ["N", 0.0, 0.5, 0.4146], ["N", 0.1667, 0.8333, 0.4146], ["N", 0.0, 0.0, 0.4146], ["N", 0.1667, 0.3333, 0.4146], ["N", 0.3333, 0.6667, 0.4146], ["N", 0.3333, 0.1667, 0.4146], ["N", 0.5, 0.5, 0.4146], ["N", 0.6667, 0.8333, 0.4146], ["N", 0.5, 0.0, 0.4146], ["N", 0.6667, 0.3333, 0.4146], ["N", 0.8333, 0.6667, 0.4146], ["N", 0.8333, 0.1667, 0.4146], ["Ga", 0.0, 0.5, 0.3732], ["Ga", 0.1667, 0.8333, 0.3732], ["Ga", 0.0, 0.0, 0.3732], ["Ga", 0.1667, 0.3333, 0.3732], ["Ga", 0.3333, 0.6667, 0.3732], ["Ga", 0.3333, 0.1667, 0.3732], ["Ga", 0.5, 0.5, 0.3732], ["Ga", 0.6667, 0.8333, 0.3732], ["Ga", 0.5, 0.0, 0.3732], ["Ga", 0.6667, 0.3333, 0.3732], ["Ga", 0.8333, 0.6667, 0.3732], ["Ga", 0.8333, 0.1667, 0.3732], ["N", 0.1667, 0.6667, 0.3597], ["N", 0.3333, 1.0, 0.3597], ["N", 0.1667, 0.1667, 0.3597], ["N", 0.3333, 0.5, 0.3597], ["N", 0.5, 0.8333, 0.3597], ["N", 0.5, 0.3333, 0.3597], ["N", 0.6667, 0.6667, 0.3597], ["N", 0.8333, 1.0, 0.3597], ["N", 0.6667, 0.1667, 0.3597], ["N", 0.8333, 0.5, 0.3597], ["N", 0.0, 0.8333, 0.3597], ["N", 1.0, 0.3333, 0.3597], ["H", 0.3333, 1.0, 0.3382], ["H", 0.1667, 0.1667, 0.3382], ["H", 0.3333, 0.5, 0.3382], ["H", 0.5, 0.8333, 0.3382], ["H", 0.6667, 0.6667, 0.3382], ["H", 0.6667, 0.1667, 0.3382], ["H", 0.8333, 0.5, 0.3382], ["H", 0.0, 0.8333, 0.3382], ["H", 1.0, 0.3333, 0.3382], ["Ga", 0.9908, 0.4976, 0.9996], ["Ga", 0.163, 0.8283, 0.0015], ["Ga", 0.9974, 0.9911, 0.9982], ["Ga", 0.1627, 0.3308, 0.9998], ["Ga", 0.3286, 0.6622, 0.0004], ["Ga", 0.3298, 0.1643, 0.0012], ["Ga", 0.4939, 0.4953, 0.0001], ["Ga", 0.6592, 0.8258, 0.0012], ["Ga", 0.4931, 0.9975, 0.0001], ["Ga", 0.6599, 0.3276, 0.9973], ["Ga", 0.8272, 0.6626, 0.0015], ["Ga", 0.8288, 0.1624, 0.9993], ["N", 0.1615, 0.6603, 0.0138], ["N", 0.328, 0.9974, 0.0144], ["N", 0.1605, 0.1622, 0.0129], ["N", 0.327, 0.4958, 0.0138], ["N", 0.495, 0.8318, 0.0136], ["N", 0.4966, 0.3304, 0.0135], ["N", 0.6601, 0.6617, 0.0144], ["N", 0.8308, 0.9948, 0.0122], ["N", 0.6625, 0.1626, 0.0126], ["N", 0.8241, 0.4932, 0.0138], ["N", 0.997, 0.8295, 0.0141], ["N", 0.9954, 0.3306, 0.0127], ["Ga", 0.1659, 0.6653, 0.0548], ["Ga", 0.3329, 0.9999, 0.0552], ["Ga", 0.1656, 0.166, 0.0544], ["Ga", 0.3325, 0.4994, 0.0548], ["Ga", 0.4993, 0.8335, 0.0548], ["Ga", 0.5006, 0.3335, 0.0545], ["Ga", 0.6658, 0.6658, 0.0551], ["Ga", 0.8336, 0.9996, 0.0541], ["Ga", 0.6663, 0.1668, 0.0541], ["Ga", 0.8317, 0.4985, 0.0546], ["Ga", 0.9997, 0.8334, 0.055], ["Ga", 0.9996, 0.3333, 0.0542], ["N", 0.0, 0.5, 0.0684], ["N", 0.1667, 0.8333, 0.0684], ["N", 0.0, 0.0, 0.0684], ["N", 0.1667, 0.3333, 0.0684], ["N", 0.3333, 0.6667, 0.0684], ["N", 0.3333, 0.1667, 0.0684], ["N", 0.5, 0.5, 0.0684], ["N", 0.6667, 0.8333, 0.0684], ["N", 0.5, 0.0, 0.0684], ["N", 0.6667, 0.3333, 0.0684], ["N", 0.8333, 0.6667, 0.0684], ["N", 0.8333, 0.1667, 0.0684], ["Ga", 0.0, 0.5, 0.1097], ["Ga", 0.1667, 0.8333, 0.1097], ["Ga", 0.0, 0.0, 0.1097], ["Ga", 0.1667, 0.3333, 0.1097], ["Ga", 0.3333, 0.6667, 0.1097], ["Ga", 0.3333, 0.1667, 0.1097], ["Ga", 0.5, 0.5, 0.1097], ["Ga", 0.6667, 0.8333, 0.1097], ["Ga", 0.5, 0.0, 0.1097], ["Ga", 0.6667, 0.3333, 0.1097], ["Ga", 0.8333, 0.6667, 0.1097], ["Ga", 0.8333, 0.1667, 0.1097], ["N", 0.1667, 0.6667, 0.1232], ["N", 0.3333, 1.0, 0.1232], ["N", 0.1667, 0.1667, 0.1232], ["N", 0.3333, 0.5, 0.1232], ["N", 0.5, 0.8333, 0.1232], ["N", 0.5, 0.3333, 0.1232], ["N", 0.6667, 0.6667, 0.1232], ["N", 0.8333, 1.0, 0.1232], ["N", 0.6667, 0.1667, 0.1232], ["N", 0.8333, 0.5, 0.1232], ["N", 0.0, 0.8333, 0.1232], ["N", 1.0, 0.3333, 0.1232], ["Ga", 0.1667, 0.6667, 0.1646], ["Ga", 0.3333, 1.0, 0.1646], ["Ga", 0.1667, 0.1667, 0.1646], ["Ga", 0.3333, 0.5, 0.1646], ["Ga", 0.5, 0.8333, 0.1646], ["Ga", 0.5, 0.3333, 0.1646], ["Ga", 0.6667, 0.6667, 0.1646], ["Ga", 0.8333, 1.0, 0.1646], ["Ga", 0.6667, 0.1667, 0.1646], ["Ga", 0.8333, 0.5, 0.1646], ["Ga", 0.0, 0.8333, 0.1646], ["Ga", 1.0, 0.3333, 0.1646], ["N", 0.0, 0.5, 0.1781], ["N", 0.1667, 0.8333, 0.1781], ["N", 0.0, 0.0, 0.1781], ["N", 0.1667, 0.3333, 0.1781], ["N", 0.3333, 0.6667, 0.1781], ["N", 0.3333, 0.1667, 0.1781], ["N", 0.5, 0.5, 0.1781], ["N", 0.6667, 0.8333, 0.1781], ["N", 0.5, 0.0, 0.1781], ["N", 0.6667, 0.3333, 0.1781], ["N", 0.8333, 0.6667, 0.1781], ["N", 0.8333, 0.1667, 0.1781], ["Ga", 0.0, 0.5, 0.2194], ["Ga", 0.1667, 0.8333, 0.2194], ["Ga", 0.0, 0.0, 0.2194], ["Ga", 0.1667, 0.3333, 0.2194], ["Ga", 0.3333, 0.6667, 0.2194], ["Ga", 0.3333, 0.1667, 0.2194], ["Ga", 0.5, 0.5, 0.2194], ["Ga", 0.6667, 0.8333, 0.2194], ["Ga", 0.5, 0.0, 0.2194], ["Ga", 0.6667, 0.3333, 0.2194], ["Ga", 0.8333, 0.6667, 0.2194], ["Ga", 0.8333, 0.1667, 0.2194], ["N", 0.1667, 0.6667, 0.233], ["N", 0.3333, 1.0, 0.233], ["N", 0.1667, 0.1667, 0.233], ["N", 0.3333, 0.5, 0.233], ["N", 0.5, 0.8333, 0.233], ["N", 0.5, 0.3333, 0.233], ["N", 0.6667, 0.6667, 0.233], ["N", 0.8333, 1.0, 0.233], ["N", 0.6667, 0.1667, 0.233], ["N", 0.8333, 0.5, 0.233], ["N", 0.0, 0.8333, 0.233], ["N", 1.0, 0.3333, 0.233], ["H", 0.3333, 1.0, 0.2545], ["H", 0.1667, 0.1667, 0.2545], ["H", 0.3333, 0.5, 0.2545], ["H", 0.5, 0.8333, 0.2545], ["H", 0.6667, 0.6667, 0.2545], ["H", 0.6667, 0.1667, 0.2545], ["H", 0.8333, 0.5, 0.2545], ["H", 0.0, 0.8333, 0.2545], ["H", 1.0, 0.3333, 0.2545], ["N", 0.1688, 0.8088, 0.9039], ["In", 0.7365, 0.7036, 0.8868], ["In", 0.5346, 0.8564, 0.6536], ["O", 0.4929, 0.8237, 0.7324], ["Hf", 0.7823, 0.5168, 0.8218], ["O", 0.4072, 0.7362, 0.9108], ["O", 0.0143, 0.0305, 0.8066], ["O", 0.6072, 0.6588, 0.7441], ["O", 0.5038, 0.376, 0.6817], ["O", 0.0324, 0.5109, 0.6312], ["O", 0.4096, 0.5632, 0.8031], ["O", 0.1919, 0.8188, 0.7296], ["O", 0.3239, 0.1653, 0.9617], ["Hf", 0.2129, 0.5179, 0.8109], ["Hf", 0.9873, 0.853, 0.8268], ["In", 0.7796, 0.3742, 0.7596], ["Hf", 0.0137, 0.1914, 0.659], ["O", 0.1497, 0.5401, 0.8472], ["In", 0.4317, 0.6671, 0.7648], ["In", 0.2247, 0.5294, 0.6523], ["N", 0.8659, 0.6364, 0.906], ["In", 0.0032, 0.7982, 0.9367], ["O", 0.8293, 0.8499, 0.8519], ["O", 0.475, 0.5052, 0.9623], ["O", 0.1219, 0.32, 0.8004], ["O", 0.8497, 0.0075, 0.7596], ["O", 0.963, 0.4865, 0.9611], ["Hf", 0.3182, 0.8211, 0.9371], ["O", 0.4172, 0.9632, 0.8577], ["O", 0.3849, 0.8805, 0.6788], ["Hf", 0.5875, 0.1708, 0.8512], ["Hf", 0.158, 0.1601, 0.938], ["Hf", 0.5901, 0.7305, 0.7063], ["O", 0.8572, 0.1884, 0.6336], ["O", 0.3397, 0.1658, 0.6312], ["O", 0.8358, 0.1559, 0.9599], ["O", 0.6101, 0.8274, 0.7893], ["O", 0.3033, 0.0875, 0.6925], ["O", 0.0902, 0.8289, 0.7941], ["Hf", 0.459, 0.2115, 0.7907], ["In", 0.0242, 0.611, 0.8825], ["Hf", 0.8548, 0.8621, 0.6624], ["N", 0.6363, 0.3081, 0.9571], ["O", 0.8296, 0.6669, 0.9632], ["O", 0.5637, 0.11, 0.8059], ["In", 0.8229, 0.0904, 0.7194], ["In", 0.6525, 0.0223, 0.7798], ["Hf", 0.1221, 0.9564, 0.7116], ["O", 0.4203, 0.2157, 0.8359], ["O", 0.8314, 0.4935, 0.6736], ["O", 0.457, 0.997, 0.9614], ["O", 0.9125, 0.2605, 0.6883], ["O", 0.0236, 0.2606, 0.7412], ["N", 0.0079, 0.4287, 0.9002], ["O", 0.6014, 0.1681, 0.6867], ["O", 0.2233, 0.6551, 0.7817], ["In", 0.8478, 0.5966, 0.7118], ["In", 0.6081, 0.699, 0.8246], ["O", 0.3449, 0.6775, 0.9612], ["O", 0.0134, 0.158, 0.9107], ["Hf", 0.0862, 0.4204, 0.7155], ["O", 0.9878, 0.7913, 0.6837], ["O", 0.9292, 0.7535, 0.7423], ["O", 0.6765, 0.4117, 0.7268], ["O", 0.5122, 0.7527, 0.8534], ["In", 0.7914, 0.7986, 0.7654], ["O", 0.2915, 0.3577, 0.8584], ["Hf", 0.309, 0.7505, 0.7101], ["In", 0.7679, 0.2785, 0.6598], ["In", 0.9879, 0.3382, 0.9388], ["Hf", 0.0708, 0.155, 0.7719], ["O", 0.8371, 0.6822, 0.6333], ["O", 0.3645, 0.6962, 0.6289], ["O", 0.5362, 0.5529, 0.9042], ["N", 0.7258, 0.9211, 0.6886], ["O", 0.5397, 0.245, 0.8889], ["O", 0.9818, 0.016, 0.6334], ["In", 0.3553, 0.0137, 0.6533], ["In", 0.336, 0.3226, 0.6552], ["O", 0.6467, 0.8127, 0.9618], ["In", 0.8181, 0.9791, 0.9402], ["O", 0.9511, 0.6653, 0.8439], ["O", 0.4247, 0.6621, 0.6824], ["O", 0.2723, 0.2073, 0.7908], ["O", 0.5074, 0.4938, 0.6304], ["Hf", 0.0733, 0.6965, 0.7665], ["N", 0.1753, 0.3321, 0.6323], ["O", 0.1655, 0.8127, 0.9628], ["O", 0.1254, 0.0618, 0.7433], ["O", 0.2828, 0.1345, 0.9088], ["O", 0.691, 0.8331, 0.633], ["O", 0.9704, 0.5097, 0.7337], ["O", 0.1752, 0.8444, 0.6326], ["O", 0.1408, 0.5986, 0.6853], ["Hf", 0.1978, 0.187, 0.8316], ["O", 0.1518, 0.3149, 0.9598], ["O", 0.4401, 0.9925, 0.9105], ["O", 0.6906, 0.0762, 0.8659], ["O", 0.6342, 0.3918, 0.7896], ["O", 0.1509, 0.9981, 0.8513], ["O", 0.5249, 0.0174, 0.6309], ["O", 0.4543, 0.1634, 0.7503], ["Hf", 0.5272, 0.8818, 0.8812], ["O", 0.6398, 0.5468, 0.8479], ["In", 0.7835, 0.4893, 0.939], ["Hf", 0.2815, 0.9864, 0.8822], ["Hf", 0.5015, 0.6553, 0.9379], ["In", 0.4812, 0.3895, 0.8741], ["O", 0.7907, 0.7108, 0.8038], ["Hf", 0.4725, 0.1632, 0.9358], ["In", 0.8627, 0.0381, 0.8738], ["O", 0.7096, 0.6645, 0.6842], ["O", 0.7528, 0.353, 0.8419], ["O", 0.2686, 0.5621, 0.7321], ["O", 0.1786, 0.3519, 0.6853], ["O", 0.7295, 0.1708, 0.749], ["O", 0.0069, 0.0369, 0.6869], ["Hf", 0.6642, 0.5076, 0.6539], ["Hf", 0.5085, 0.2361, 0.7109], ["N", 0.7115, 0.8815, 0.9026], ["In", 0.1151, 0.3701, 0.8744], ["In", 0.025, 0.6656, 0.6545], ["O", 0.9147, 0.5299, 0.7882], ["N", 0.0042, 0.9813, 0.9564], ["O", 0.6757, 0.3558, 0.6308], ["O", 0.027, 0.1837, 0.8512]]}, "definitions": "The barrier for holes is the channel's valence edge less the insulator's, and that for electrons is the insulator's conduction edge less the channel's. By our own rule, the glass's valence edge passes over one filled level for every 20 anions, which in oxides usually puts it 0.2 to 0.7 eV under the highest, and with nitrogen can put it further. Its conduction edge passes over up to as many empty levels that are spread over fewer than ten atoms.", "run_times": ["r²SCAN and HSE06 on the channel's crystal (4 atoms): 11 s on 16 vCPUs (Intel Xeon).", "melt, quench and vibrations of the glass with PET-MAD, 6 runs (112 atoms): 1,562 to 2,369 s each on 4 vCPUs (AMD EPYC, Intel Xeon).", "r²SCAN relaxation of the glass in the DFT code, 6 runs (112 atoms): 341 to 787 s each on 16 vCPUs (Intel Xeon).", "levels of the glass in the DFT code, once with HSE06 and twice with dielectric-dependent PBE0, 6 runs (112 atoms): 690 to 1,390 s each on 16 vCPUs (Intel Xeon).", "melt and quench of the insulator on the channel with PET-MAD, 10 runs (294 atoms): 1,203 to 3,436 s each on 16 vCPUs (AMD EPYC).", "r²SCAN relaxation of the stack in the DFT code, 10 runs (384 atoms): 500 to 1,212 s each on 16 vCPUs (Intel Xeon)."]}